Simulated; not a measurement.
{"formula": "ZrCuIn2", "space_group": "P4/mmm", "property": "plasma frequency and Fermi velocity", "method": {"name": "r²SCAN", "program": "The DFT code and BoltzTraP2 26.3.1", "known_error": "In our tests on 28 metals, its plasma frequencies missed the measured ones by 13% in the median and were mostly too high, most of all in the magnets Fe and FeSn, at 1.7 and 2.6 times the measured."}, "notes": ["BoltzTraP2 interpolated the bands from 250 irreducible k-points. The sums over the Fermi surface are at 300 K, without spin–orbit coupling. The plasma frequency is Drude's, unscreened. All electrons are taken to have one mean free path λ, which isn't calculated. Correlations that make electrons heavier are left out."], "values": {"plasma_frequency_eV": 4.59, "rms_fermi_velocity_1e5_m_per_s": 6.74, "resistivity_times_mean_free_path_1e-16_ohm_m2": 17.0, "lowest_plasma_frequency_eV": 4.46, "highest_plasma_frequency_eV": 4.85, "resistivity_times_mean_free_path_along_best_axis_1e-16_ohm_m2": 15.1, "resistivity_times_mean_free_path_along_worst_axis_1e-16_ohm_m2": 18.1}, "structure": {"cell": {"a": 4.299, "c": 4.196}, "sites": [["Zr", "1a", 0, 0, 0], ["Cu", "1c", 0.5, 0.5, 0], ["In", "2e", 0, 0.5, 0.5]], "relaxed_in": "r²SCAN", "starting_structure": "a calculated one from the Alexandria database"}, "ground_state": {"method": "r²SCAN", "program": "dft", "energy_above_hull_meV_per_atom": 40, "magnetic_order": "none"}, "notes_on_the_results": {"notes": ["The plasma frequency is 4.46 eV in the ab plane and 4.85 along c, with a root mean square of 4.59. On their own k-mesh, these sums have 0.34 states per eV and atom at the Fermi level.", "The resistivity times λ is 18.1 × 10⁻¹⁶ Ω m² in the ab plane and 15.1 along c, with a harmonic mean of 17.0."]}, "run_times": {"this_property": ["r²SCAN single point with band energies, 3 runs (4 atoms, 588 k-points): from 9 s (bands at 100 k-points) to 13 s (bands at 320 k-points) on 4 vCPUs (AMD EPYC), summing to 33 s.", "BoltzTraP2, band interpolation and Boltzmann transport, 2 runs (4 atoms, 3 bands): 8 s (100 irreducible k-points) and 9 s (250 irreducible k-points) on 4 vCPUs (AMD EPYC).", "Together these used 3.3 vCPU-minutes."]}}